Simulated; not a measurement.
{"formula": "TiSn4O10", "space_group": "P-1", "property": "band gap", "method": {"name": "HSE06, without phonons or spin–orbit coupling, but for the values that name the coupling", "program": "dft", "known_error": "In our tests on 25 oxides of early transition metals to which it gave 2 to 4 eV, HSE06 missed the measured gap, mostly an edge of absorption, by 0.4 eV on average, and was usually too wide."}, "notes": ["The change that spin–orbit coupling makes to the gap is from HSE06 made self-consistent with it."], "structure": {"cell": {"a": 4.732, "b": 5.679, "c": 13.373, "alpha": 78.88, "beta": 89.95, "gamma": 89.94}, "sites": [["Ti", "2i", 0, 0.3982, 0.8014], ["Sn", "1a", 0, 0, 0], ["Sn", "1e", 0.5, 0.5, 0], ["Sn", "2i", 0, 0.7963, 0.6016], ["Sn", "2i", 0.4977, 0.3003, 0.6025], ["Sn", "2i", 0.4998, 0.1015, 0.1995], ["O", "2i", 0.1895, 0.3236, 0.9343], ["O", "2i", 0.1914, 0.5253, 0.3325], ["O", "2i", 0.1911, 0.7026, 0.7435], ["O", "2i", 0.1907, 0.9063, 0.142], ["O", "2i", 0.1909, 0.1184, 0.5399], ["O", "2i", 0.2937, 0.2161, 0.7413], ["O", "2i", 0.2939, 0.4177, 0.1385], ["O", "2i", 0.3067, 0.6175, 0.5387], ["O", "2i", 0.3121, 0.0229, 0.3395], ["O", "2i", 0.3115, 0.8219, 0.9409]], "relaxed_in": "r²SCAN", "starting_structure": "a calculated one from the Materials Project"}, "values": {"band_gap_eV": 3.7, "gap_type": "direct", "valence_top_at": "Γ", "conduction_bottom_at": "Γ", "least_direct_gap_eV": 3.7, "band_gap_with_spin_orbit_eV": 3.71, "least_direct_gap_with_spin_orbit_eV": 3.71}, "ground_state": {"method": "r²SCAN", "program": "dft", "energy_above_hull_meV_per_atom": 21, "band_gap_eV": 2.61, "band_gap_with_spin_orbit_eV": 2.61, "magnetic_order": "none"}, "run_times": {"this_property": ["HSE06 single point (30 atoms, 32 k-points): 34 s on 16 vCPUs (AMD EPYC).", "HSE06 single point with band energies (30 atoms, 12 k-points, bands at 1 k-point): 26 s on 16 vCPUs (AMD EPYC).", "HSE06+SOC single point with band energies (30 atoms, 12 k-points, bands at 1 k-point): 2.3 min on 32 vCPUs (AMD EPYC).", "Together these used 90 vCPU-minutes."]}}